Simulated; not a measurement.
{"kind": "a ferroelectric domain wall in a random alloy", "material": "Ga₀.₉₅₄B₀.₀₄₆N", "phase": "wurtzite (P6₃mc), whose non-polar parent has flat hexagonal layers. That phase is assumed, and needn't be the stable one, nor switch in practice", "condition": "on its own relaxed lattice", "wall": "180° wall on (10-10), the zigzag inversion boundary IDB*", "method": "Plane-wave PAW DFT at 0 K, with no applied field and no zero-point energy, in the DFT code, whose builds are named with the runs below. The main method is r²SCAN+rVV10, on whose forces the structures were relaxed. The periodic cell has 216 sites and two walls, and is 25 Å long. It holds one random arrangement (number 1), with the guests spread evenly over the planes, and its lattice is the single domain's, relaxed in the host's shape. The wall's energy is the mean of four walls, from two cells in which the domains have changed places, so that the alloy's local preference for either domain cancels. One wall was then put at four places, 2.7 Å apart, which climbing elastic bands join, with the wall held flat, so that all the rows of atoms in one plane reverse together. A wall that moves row by row meets lower barriers. The learned potential PET-MAD proposed starts and steps. It relaxed 6 shaken copies of each single domain, 11 of each place of the wall and several starting paths for each band, and DFT tried the lowest. A copy of a single domain in which a row had reversed wasn't counted, though in a rich alloy one can be lower. The values in r²SCAN, PBEsol, LDA and HSE06 are single points on the main method's structures, stretched as each one's lattice of the pure host is, which tend to agree better than separate relaxations would. In a rich alloy the pure host's stretch leaves the other methods under stress. The DFT code's energies are on a shifted 2×2×1 k-mesh, at a cutoff of 540 eV (510 in HSE06). Its search for lower electronic states was on for each of those points, which were closed shells, without spin.", "numerical_checks": "One arrangement in a small cell is only a sample. Along one series of AlScN the wall's energy strayed from a smooth trend by up to about 20%. Barriers hold only for the cell that is named, since in AlN eight lone defects' effects on one changed by 100% of their mean size, on average, in a cell of twice the area.", "series": ["The 180° wall on (10-10), the zigzag inversion boundary IDB*, in GaN alloyed with B, in arrangement 1, changing the share of its Ga that is replaced", "The 180° wall on (10-10), the zigzag inversion boundary IDB*, in GaN with about 4% of its Ga replaced, in arrangement 1, changing the guests"], "lab_check": "No measured barrier or binding energy was found, nor any directly measured wall energy, so those are unchecked. The main method met five of six marks on walls' structure and gap, which were set beforehand. At GaN's (10-10) wall one domain's Ga layers lie 7.5 pm along c from the other's N layers, against a measured 8 ± 1 (7% less), and the wall expands by 4.7 pm, against 0 ± 4, which is the miss (1.7% of the planes' spacing; Labat et al., doi:10.1021/acsnano.5b03857). That plane is lower than (11-20), as is seen. The gap there is unchanged within 0.4%, where luminescence suggests a fall of 0.55% (arXiv:1607.04036). That met its mark only barely, so small changes of a gap shouldn't be trusted. In GaN with 31% Sc, the steps between facing columns are 2% larger for the metals, and 15% smaller for N, than those imaged in a film that its authors modelled at that share (arXiv:2312.08645).", "wall_energy_mJ_per_m2": {"r²SCAN+rVV10": 335, "r²SCAN": 314, "PBEsol": 313, "LDA": 343, "HSE06": 302}, "mean_barrier_of_the_three_steps_in_both_directions_mJ_per_m2": {"r²SCAN+rVV10": 563, "r²SCAN": 558, "PBEsol": 539, "LDA": 575, "HSE06": 559}, "agreement": "The methods agree on the sign of the wall's energy, and span 12% of the largest value. The methods agree on the sign of the mean barrier to one step of the wall, and span 6% of the largest value.", "frame": "The wall lies in the xy plane, with the domain A above it and B below, and a step moves it upwards, so that B grows. From the non-polar parent, A's cations are shifted against its anions towards +x, and B's towards −x, and at a 90° wall both towards +z as well. A row is a line of atoms along x.", "steps": [{"band": 1, "cations_in_the_rows_that_reverse": {"Ga": 12}, "barrier_upwards_and_downwards_eV": {"r²SCAN+rVV10": [3.506, 3.515], "r²SCAN": [3.491, 3.5], "PBEsol": [3.368, 3.377], "LDA": [3.523, 3.533], "HSE06": [3.496, 3.506]}}, {"band": 2, "cations_in_the_rows_that_reverse": {"Ga": 11, "B": 1}, "barrier_upwards_and_downwards_eV": {"r²SCAN+rVV10": [3.313, 3.243], "r²SCAN": [3.277, 3.217], "PBEsol": [3.196, 3.114], "LDA": [3.355, 3.265], "HSE06": [3.274, 3.219]}}, {"band": 3, "cations_in_the_rows_that_reverse": {"Ga": 12}, "barrier_upwards_and_downwards_eV": {"r²SCAN+rVV10": [3.422, 3.433], "r²SCAN": [3.414, 3.414], "PBEsol": [3.273, 3.295], "LDA": [3.422, 3.452], "HSE06": [3.428, 3.419]}}], "in_r²SCAN+rVV10": {"lattice_Å": {"a": 3.148, "c": 5.13}, "shift_between_the_domains_as_a_share_of_the_pure_host's": 0.993, "wall's_area_in_the_cell_Å2": 96.9, "pure_host's_wall_energy_mJ_per_m2": 343, "bonds_and_charges": {"about": "An ion's neighbours are the counter-ions within 1.27 times the mean of its three shortest bonds.", "in_a_single_domain": {"Ga": {"ions_by_number_of_neighbours": {"4": 103}, "shortest_mean_longest_bond_Å": [1.903, 1.942, 1.996], "least_and_most_Bader_charge": [1.64, 1.68]}, "N": {"least_and_most_Bader_charge": [-1.78, -1.66]}, "B": {"ions_by_number_of_neighbours": {"4": 5}, "shortest_mean_longest_bond_Å": [1.639, 1.653, 1.661], "least_and_most_Bader_charge": [2.21, 2.21]}}, "within_2.9_Å_of_the_walls": {"Ga": {"ions_by_number_of_neighbours": {"4": 45}, "shortest_mean_longest_bond_Å": [1.882, 1.936, 2.008], "least_and_most_Bader_charge": [1.65, 1.69]}, "N": {"least_and_most_Bader_charge": [-1.8, -1.66]}, "B": {"ions_by_number_of_neighbours": {"4": 3}, "shortest_mean_longest_bond_Å": [1.633, 1.645, 1.667], "least_and_most_Bader_charge": [2.21, 2.22]}}}}, "gap_on_the_k-mesh,_which_misses_Γ,_in_a_single_domain_and_with_the_walls_eV": {"r²SCAN+rVV10": [3.34, 3.36], "HSE06": [4.18, 4.2]}, "structure_in_r²SCAN+rVV10": {"about": "The atoms within 2.9 Å of the plane where the domains were joined, in Å.", "cell": [[10.259, 0.0, 0.0], [0.0, 9.443, 0.0], [-0.141, 1.574, 24.615]], "atoms": ["Ga -0.333 6.311 -1.834", "N 2.857 6.320 -1.804", "Ga -0.322 -0.002 -1.827", "N 2.867 -0.006 -1.869", "Ga -0.336 3.135 -1.830", "N 2.848 3.130 -1.814", "Ga 4.780 6.338 -1.895", "N 7.981 6.309 -1.850", "Ga 4.782 -0.046 -1.928", "N 7.988 -0.005 -1.851", "Ga 4.777 3.151 -1.853", "N 7.992 3.139 -1.827", "Ga 2.273 7.916 -0.891", "N 0.301 7.869 -0.917", "Ga 2.281 1.525 -0.904", "N 0.308 1.573 -0.928", "Ga 2.229 4.726 -0.953", "N 0.257 4.723 -0.957", "Ga 7.350 7.873 -0.937", "N 5.388 7.878 -0.965", "Ga 7.345 1.564 -0.955", "N 5.380 1.540 -1.020", "Ga 7.379 4.727 -0.953", "N 5.407 4.748 -1.009", "Ga 0.354 7.909 1.011", "N 2.352 8.097 1.091", "Ga 0.360 1.536 1.002", "N 2.355 1.347 1.084", "Ga 0.300 4.721 0.976", "N 2.277 4.721 0.983", "Ga 5.346 7.904 0.965", "N 7.334 7.881 0.994", "Ga 5.339 1.530 0.935", "N 7.324 1.561 0.978", "Ga 5.426 4.732 0.943", "N 7.404 4.724 0.991", "B 2.893 9.445 1.840", "N -0.361 9.447 1.857", "Ga 2.884 3.088 1.849", "N -0.309 3.126 1.851", "Ga 2.881 6.354 1.853", "N -0.306 6.314 1.854", "Ga 7.989 9.447 1.851", "N 4.536 9.445 1.837", "Ga 8.006 3.120 1.859", "N 4.809 3.144 1.824", "Ga 8.010 6.320 1.869", "N 4.806 6.298 1.848"]}, "run_times": ["r²SCAN+rVV10 relaxation of the unit cell, with starts or steps proposed by the learned potential PET-MAD, and its Berry phases (4 atoms): 25 s on 8 vCPUs (AMD EPYC).", "r²SCAN+rVV10 relaxations and elastic bands of a clean wall in the DFT code, with starts or steps proposed by the learned potential PET-MAD (36 atoms): 317 s on 8 vCPUs (AMD EPYC).", "r²SCAN+rVV10 single points, with a search for lower electronic states (36 atoms): 57 s on 8 vCPUs (AMD EPYC).", "r²SCAN+rVV10 relaxations of the alloy's two single domains, in the DFT code, with starts or steps proposed by the learned potential PET-MAD (216 atoms): 416 s on 16 vCPUs (Intel Xeon).", "r²SCAN+rVV10 relaxations of the alloy with the wall at one place, in the DFT code, with starts or steps proposed by the learned potential PET-MAD, 5 runs (216 atoms): 121 to 193 s each on 16 vCPUs (AMD EPYC).", "r²SCAN+rVV10 elastic bands of one step of the wall, in the DFT code, with starts or steps proposed by the learned potential PET-MAD, 3 runs (216 atoms): 1,015 to 2,382 s each on 16 vCPUs (AMD EPYC).", "r²SCAN+rVV10 single points, with a search for lower electronic states (216 atoms): 798 s on 16 vCPUs (AMD EPYC).", "r²SCAN relaxation of the unit cell, with starts or steps proposed by the learned potential PET-MAD, and its Berry phases (4 atoms): 25 s on 8 vCPUs (AMD EPYC).", "r²SCAN single points, with a search for lower electronic states (216 atoms): 494 s on 16 vCPUs (Intel Xeon).", "PBEsol relaxation of the unit cell, with starts or steps proposed by the learned potential PET-MAD, and its Berry phases (4 atoms): 22 s on 8 vCPUs (AMD EPYC).", "PBEsol single points, with a search for lower electronic states (216 atoms): 1,428 s on 16 vCPUs (Intel Xeon).", "LDA relaxation of the unit cell, with starts or steps proposed by the learned potential PET-MAD, and its Berry phases (4 atoms): 28 s on 8 vCPUs (AMD EPYC).", "LDA single points, with a search for lower electronic states (216 atoms): 1,380 s on 16 vCPUs (Intel Xeon).", "HSE06 relaxation of the unit cell, with starts or steps proposed by the learned potential PET-MAD (4 atoms): 28 s on 8 vCPUs (AMD EPYC).", "HSE06 single points, with a search for lower electronic states (216 atoms): 14,679 s on 32 vCPUs (Intel Xeon)."]}